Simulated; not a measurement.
{"guest": "Mo", "face": "PtSi(011)", "about": "Mo in place of Si, from the face inwards. That bears on whether it gathers at the face of a growing film of PtSi, or is buried in it. The face was cut from the crystal with a = 5.66, b = 3.63, c = 5.97 Å, with Si outermost.", "method": "Plane-wave PAW DFT in VASP 6.6.1, with its usual datasets at 450 eV. rev-vdW-DF2 made the structures, from the proposals of the learned potential PET-MAD. RPBE, BEEF-vdW and r²SCAN+rVV10 are single points on those, with all lengths scaled to each one's own lattice. The face is an ideal one, in a small cell with no other defect, and energies are electronic unless they say otherwise. The slab is Pt32Si32, 11.3 Å thick with its lowest 20 atoms held, in a cell of 0.79 nm² by 24.9 Å. Its k-mesh is 3×3 for structures and 4×4 shifted for energies, which are extrapolated from a Gaussian smearing of 0.2 eV, and have a dipole correction. The slab's runs have no spin, and each state was tested for a magnet from one start in rev-vdW-DF2. As the clean slab relaxed, an atom moved by 0.34 Å from the ideal cut. Against rev-vdW-DF2's, lengths are +0.7% in RPBE, +0.5% in BEEF-vdW, -0.5% in r²SCAN+rVV10. The guest is counted from solid Mo, and the atom that it replaces from solid Si, which needn't be in equilibrium with this compound.", "search": "One Si atom was replaced in each of 4 of its planes. At each site, PET-MAD relaxed 32 starts up to 1.5 Å off the site, and DFT the lowest one or two that stayed within 2.4 Å of it and left the other atoms on theirs. Any structure in which whole planes of the film had slid was set aside, even if lower, since these values are for the unfaulted film. The guest may be lower between the atoms, on top of the face, or where a neighbour has filled the site, none of which is sought here, and nor is any barrier.", "known_errors": ["Our check against measurements, mostly quoted ones, had only lone atoms in pure metals, with no halogen and only two on a lattice site. It added the interstitials' zero-point energies. For the deepest H's energy against the enthalpy of solution in the bulk, in 14 cases (H), rev-vdW-DF2 was off by a mean 0.11 eV (24% of their mean size), and by 21% in the changes between them, which met our mark. The first figure is 42% in RPBE, 52% in BEEF-vdW and 23% in r²SCAN+rVV10. For the face's state against the deepest, beside the enthalpy of segregation, in 15 cases (C, S, Si and H), rev-vdW-DF2 was off by a mean 0.29 eV (23% of their mean size), and by 56% in the changes between them, which missed our mark. The first figure is 25% in RPBE, 25% in BEEF-vdW and 30% in r²SCAN+rVV10. Those on a lattice site were off by 0.70 eV (50%) and 0.75 eV (79%), against measurements that we had marked beforehand as weak.", "In random samples, the differences between a case's states and tops moved by a mean 0.01 eV (1% of their mean size) and at most 0.10 eV, in 174 cases, with two more k-points each way in rev-vdW-DF2. Lone atoms' formation energies then moved by a mean 0.01 eV (1% of their mean size) and at most 0.14 eV, in 171 cases. The Bader charges' grid wasn't tested.", "Our DFT code, a second code with its own datasets, differed on the energies between states and tops by a mean 0.02 eV (1% of their mean size) and at most 0.14 eV, in 122 cases, and in r²SCAN+rVV10 by a mean 0.02 eV (1% of their mean size) and at most 0.15 eV, in 122 cases. It didn't repeat the formation energies.", "On lattice sites, a larger slab moved those differences in rev-vdW-DF2 by a mean 0.11 eV (13% of their mean size) and at most 0.53 eV, in 18 cases, and the formation energies by a mean 0.09 eV (5% of their mean size) and at most 0.59 eV, in 20 cases.", "Between the atoms, a larger slab moved those differences in rev-vdW-DF2 by a mean 0.08 eV (4% of their mean size) and at most 0.37 eV, in 9 cases, and the formation energies by a mean 0.05 eV (4% of their mean size) and at most 0.20 eV, in 9 cases.", "With three times the starts, on the same potential, 1 of 119 states and 1 of 15 tops were new or over 0.05 eV lower."], "sites": [{"site_under_the_outermost_atoms_Å": 0.0, "the_guest_lies": "beside or over the vacancy, rather than in it", "formation_energy_eV": {"rev-vdW-DF2": 2.92, "RPBE": 2.66, "BEEF-vdW": 2.64, "r²SCAN+rVV10": 3.08, "range": "0.44 eV, 16% of their mean size", "signs": "agree"}, "energy_over_that_at_5.1_Å_eV": {"rev-vdW-DF2": -0.23, "RPBE": -0.37, "BEEF-vdW": -0.42, "r²SCAN+rVV10": -0.25, "range": "0.19 eV, 60% of their mean size", "signs": "agree"}, "in_rev-vdW-DF2": {"move_off_the_site_Å": 1.63, "height_over_the_clean_face's_outermost_atoms_Å": -1.52, "nearest_neighbours_Å": {"Si": [2.43, 2.49, 2.5, 2.67], "Pt": [2.58, 2.59, 2.66, 2.79, 2.81]}, "bader_charge_e": 0.6, "largest_move_of_a_film_atom_Å": 1.01, "it_and_its_neighbours_Å": "Mo 0.00 0.00 -1.52; Si -1.00 1.49 -3.16; Si 1.42 -1.41 -3.02; Si 1.67 1.86 -1.53; Pt -2.27 0.16 -0.32; Pt 0.76 -2.34 -0.71; Pt -0.74 2.47 -0.86; Si -1.60 -2.12 -1.76; Pt 2.73 -0.35 -1.07; Pt -0.93 -0.91 -4.02"}}, {"site_under_the_outermost_atoms_Å": 1.9, "the_guest_lies": "in the site", "formation_energy_eV": {"rev-vdW-DF2": 2.65, "RPBE": 2.43, "BEEF-vdW": 2.42, "r²SCAN+rVV10": 2.7, "range": "0.28 eV, 11% of their mean size", "signs": "agree"}, "energy_over_that_at_5.1_Å_eV": {"rev-vdW-DF2": -0.5, "RPBE": -0.61, "BEEF-vdW": -0.64, "r²SCAN+rVV10": -0.63, "range": "0.14 eV, 24% of their mean size", "signs": "agree"}, "in_rev-vdW-DF2": {"move_off_the_site_Å": 0.75, "height_over_the_clean_face's_outermost_atoms_Å": -1.98, "nearest_neighbours_Å": {"Si": [2.4, 2.7, 2.77], "Pt": [2.59, 2.7, 2.8, 2.84, 2.87]}, "bader_charge_e": 0.68, "largest_move_of_a_film_atom_Å": 1.18, "it_and_its_neighbours_Å": "Mo 0.00 0.00 -1.98; Si -1.52 -1.13 -0.51; Pt 2.02 1.11 -0.79; Si -0.86 -2.40 -2.87; Pt -0.88 -0.29 -4.51; Si 2.46 -1.20 -1.56; Pt 0.68 -1.94 -0.07; Pt -0.22 2.71 -1.15; Pt -2.53 1.01 -1.08"}}, {"site_under_the_outermost_atoms_Å": 3.1, "the_guest_lies": "beside or over the vacancy, rather than in it", "formation_energy_eV": {"rev-vdW-DF2": 2.61, "RPBE": 2.27, "BEEF-vdW": 2.15, "r²SCAN+rVV10": 2.59, "range": "0.46 eV, 19% of their mean size", "signs": "agree"}, "energy_over_that_at_5.1_Å_eV": {"rev-vdW-DF2": -0.54, "RPBE": -0.77, "BEEF-vdW": -0.91, "r²SCAN+rVV10": -0.74, "range": "0.37 eV, 50% of their mean size", "signs": "agree"}, "in_rev-vdW-DF2": {"move_off_the_site_Å": 1.16, "height_over_the_clean_face's_outermost_atoms_Å": -2.17, "nearest_neighbours_Å": {"Si": [2.49, 2.58, 2.62, 2.65], "Pt": [2.63, 2.74, 2.83, 3.01]}, "bader_charge_e": 0.66, "largest_move_of_a_film_atom_Å": 1.39, "it_and_its_neighbours_Å": "Mo 0.00 0.00 -2.17; Si 0.86 -2.32 -1.92; Si -2.48 -0.68 -2.02; Si -0.11 1.86 -0.32; Pt -0.29 -0.39 0.41; Si 1.90 -0.60 -0.42; Pt -1.74 0.92 -4.08; Pt 2.12 1.66 -1.30; Pt -2.35 1.64 -1.28"}}, {"site_under_the_outermost_atoms_Å": 5.1, "the_guest_lies": "in the site", "formation_energy_eV": {"rev-vdW-DF2": 3.15, "RPBE": 3.04, "BEEF-vdW": 3.06, "r²SCAN+rVV10": 3.33, "range": "0.29 eV, 9% of their mean size", "signs": "agree"}, "in_rev-vdW-DF2": {"move_off_the_site_Å": 0.48, "height_over_the_clean_face's_outermost_atoms_Å": -4.98, "nearest_neighbours_Å": {"Pt": [2.54, 2.56, 2.66, 2.7, 2.7, 3.01], "Si": [2.56, 2.94, 3.08]}, "bader_charge_e": 0.86, "largest_move_of_a_film_atom_Å": 0.61, "it_and_its_neighbours_Å": "Mo 0.00 0.00 -4.98; Pt 2.01 -0.82 -3.68; Pt 0.35 0.64 -7.44; Si 0.91 1.47 -3.09; Pt -1.36 2.06 -3.98; Pt -2.51 -0.53 -4.16; Pt -0.41 -2.46 -3.97; Si -0.55 2.64 -6.16; Pt -1.89 -1.19 -7.00; Si 2.63 1.12 -6.13"}}], "doubts": ["Some of these results are doubtful; see the notes after them."], "notes_on_the_results": {"doubts": ["The state at 3.1 Å has one of the film's atoms 1.4 Å off its site, so its energy includes that rearrangement."]}, "run_times": ["rev-vdW-DF2 single points on a crystal at several volumes in VASP, 3 runs (1 to 8 atoms): 353 to 790 s each on 16 vCPUs (AMD EPYC).", "RPBE single points on a crystal at several volumes in VASP, 3 runs (1 to 8 atoms): 23 to 208 s each on 16 vCPUs (AMD EPYC).", "BEEF-vdW single points on a crystal at several volumes in VASP, 3 runs (1 to 8 atoms): 395 to 862 s each on 16 vCPUs (AMD EPYC).", "r²SCAN+rVV10 single points on a crystal at several volumes in VASP, 3 runs (1 to 8 atoms): 94 to 845 s each on 16 vCPUs (AMD EPYC).", "a search with the learned potential PET-MAD, 5 runs (64 atoms): 55 to 99 s each on 16 vCPUs (AMD EPYC, Intel Xeon).", "rev-vdW-DF2 relaxation of a slab in VASP, with the learned potential PET-MAD choosing the steps, 9 runs (64 atoms): 741 to 1,060 s each on 16 vCPUs (AMD EPYC, Intel Xeon).", "rev-vdW-DF2 single point on a slab in VASP, with Bader's charges by critic2, 6 runs (64 atoms): 338 to 1,307 s each on 16 vCPUs (AMD EPYC, Intel Xeon).", "RPBE, BEEF-vdW and r²SCAN+rVV10 single points on a slab in VASP, 5 runs (64 atoms): 1,563 to 3,891 s each on 16 vCPUs (AMD EPYC, Intel Xeon).", "rev-vdW-DF2 test for spin in VASP, 5 runs (64 atoms): 1,245 to 7,167 s each on 16 vCPUs (AMD EPYC)."]}